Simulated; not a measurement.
{"formula": "La2Au2Al3", "space_group": "C2/m", "property": "relaxed structure and formation energy", "method": {"name": "r²SCAN", "program": "our DFT code", "known_error": "On alloys and other crystals with few anions or none in our tests, it missed measured formation enthalpies by 0.05 eV per atom and volumes by 1.5% on average. Its competing phases and elements may have used any of our builds. Put on one zero, their energies agreed within 0.13 meV per atom in nine of ten, but about one magnetic run in fifty ended in another state."}, "notes": ["A learned potential took the relaxation's first steps, and DFT finished it. No distortion of lower symmetry was looked for, except any that an order of spins or orbitals brings, so the crystal may be unstable against one.", "The values with spin–orbit coupling rest on a further run, with no atom moved. All the others leave it out. In our tests on six compounds, our DFT code and VASP differed by 0.01 eV per atom on average in the coupling's effect on the formation energy.", "The hull is built from a list of measured and predicted phases of these elements, in the same method. Most of those were relaxed by a learned potential and then loosely by DFT, which in a few left the potential's cell as it was.", "In our tests the cohesive energies of 22 transition metals missed by 0.4 eV per atom on average, and a compound carries its elements' errors in proportion.", "The states at the Fermi level are averaged over about 0.1 eV.", "A label such as Al1 counts that element's sites, in the structure's order.", "The formation energy is relative to double hcp La, fcc Au and fcc Al.", "Our list of phases has no other structure of this formula, so none was compared."], "structure": {"cell": {"a": 10.97, "b": 4.503, "c": 6.926, "beta": 114.82}, "sites": [["La", "4i", 0.3474, 0, 0.2136], ["Au", "4i", 0.3528, 0, 0.7416], ["Al", "2a", 0, 0, 0], ["Al", "4i", 0.1016, 0, 0.427]], "relaxed_in": "r²SCAN", "before_relaxation": {"source": "a calculated one from the Alexandria database", "space_group": "C2/m", "cell": {"a": 10.985, "b": 4.519, "c": 6.944, "beta": 114.61}, "sites": [["La", "4i", 0.3479, 0, 0.2142], ["Au", "4i", 0.3515, 0, 0.7417], ["Al", "2a", 0, 0, 0], ["Al", "4i", 0.1002, 0, 0.4274]]}}, "values": {"formation_energy_eV_per_atom": -0.688, "energy_above_hull_meV_per_atom": 95, "cohesive_energy_eV_per_atom": 4.33, "band_gap_eV": 0.0, "states_at_fermi_level_per_eV_per_atom": 0.57, "unenhanced_sommerfeld_coefficient_mJ_per_K2_per_mol_of_atoms": 1.35, "density_g_per_cm3": 8.05, "volume_Å3_per_atom": 22.18, "magnetic_order": "none", "formation_energy_with_spin_orbit_eV_per_atom": -0.711, "band_gap_with_spin_orbit_eV": 0.0, "states_at_fermi_level_with_spin_orbit_per_eV_per_atom": 0.57, "dimensions_of_bonding": 3, "is_polar": false, "nearest_neighbours_Å": {"Au–Al": 2.68, "Al–Al": 2.69, "La–Au": 3.17}, "neighbours": {"La": "5 Au at 3.17 to 3.63 Å, 8 Al at 3.23 to 3.58 Å and 3 La (2 at 3.62 and 1 at 3.97 Å)", "Au": "5 Al (2 at 2.68, 1 at 2.70 and 2 at 2.91 Å) and 5 La at 3.17 to 3.63 Å", "Al1": "2 Al at 2.69 Å, 4 Au at 2.91 Å and 6 La (2 at 3.46 and 4 at 3.48 Å)", "Al2": "3 Au (2 at 2.68 and 1 at 2.70 Å), 2 Al at 2.69 and 2.81 Å and 5 La (2 at 3.23, 2 at 3.40 and 1 at 3.58 Å)"}, "shortest_distances_of_other_pairs_Å": {"Au–Au": 3.68}, "lowest_mixture_of_other_formulas": [{"formula": "LaAuAl", "space_group": "Imm2", "share_of_atoms": 0.643, "formation_energy_eV_per_atom": -0.818, "structure_is_from": "OQMD"}, {"formula": "LaAuAl3", "space_group": "I4mm", "share_of_atoms": 0.357, "formation_energy_eV_per_atom": -0.721, "structure_is_from": "the Materials Project"}], "energy_above_that_mixture_meV_per_atom": 95}, "notes_on_the_results": {"notes": ["No lower state came from starting with parallel or opposed spins."]}, "run_times": {"relaxation_and_ground_state": ["The learned potential PET-MAD, first guess at the structure, which DFT may not use (7 atoms): 11 s on 4 vCPUs (Intel Xeon).", "Our DFT code, r²SCAN single point, 9 runs (7 atoms): from 6 s (200 k-points, light settings) to 17 s (200 k-points, spin-polarised, light settings) on 4 vCPUs (AMD EPYC), summing to 98 s.", "Our DFT code, r²SCAN single point, 5 runs: from 9 s (7 atoms, 576 k-points) to 19 s (14 atoms, 120 k-points, spin-polarised, light settings) on 16 vCPUs (AMD EPYC), summing to 60 s.", "Our DFT code, r²SCAN relaxation (7 atoms, 288 k-points, 7 steps): 13 s on 16 vCPUs (AMD EPYC).", "Our DFT code, r²SCAN single point with band energies (7 atoms, 288 k-points, bands at 424 k-points): 9 s on 16 vCPUs (AMD EPYC).", "Our DFT code, r²SCAN single point with density of states (7 atoms, 135 k-points, 1,080-point k-mesh for the density of states): 7 s on 16 vCPUs (AMD EPYC).", "Our DFT code, r²SCAN+SOC single point with density of states (7 atoms, 135 k-points, 1,080-point k-mesh for the density of states): 21 s on 16 vCPUs (AMD EPYC).", "Together these used 37 vCPU-minutes."]}}